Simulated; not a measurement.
{"formula": "ZnGeN2", "space_group": "Pna2_1", "property": "barrier to an ion's migration", "of": {"ion": "Zn", "charge": 2, "mechanism": "interstitial", "path": "the easiest"}, "method": {"name": "HSE06 in a supercell, on paths from nudged elastic bands in the learned potential PET-OMat", "program": "The DFT code, with UPET 0.3.1 and ASE 3.30 for the paths", "known_error": "In our tests on 21 barriers of charged defects in insulators, nearly all of them vacancies, HSE06 missed the measured one by 0.16 eV on average and was too low in 17, where r²SCAN missed by 0.13 eV."}, "notes": ["The barrier is the least energy, above the lowest form of one isolated interstitial, at which the hops that were found join into an endless path. The energy to make the interstitial, its binding to other defects, and zero-point motion are left out.", "Each energy has its own size correction, for the strain between the defect and its periodic copies, which the potential finds in a cell of 256 atoms.", "HSE06 samples the supercell's whole zone with one special k-point.", "Within one search, any second potential only recalculates the energies, with no atom moved, and its figures aren't given here.", "The search follows a limited number of forms and hops, and can miss a lower path.", "Fixed settings of the search for hops, unless a run says otherwise: BFGS relaxes the defect's forms to 0.015 eV/Å or for 150 steps, whichever comes first. A band starts with 5 to 9 images between its ends, and has springs of 1 eV/Å² and the improved tangent. FIRE moves it to 0.3 eV/Å or for 25 steps, and then, with its top image climbing and looser limits for the others, to 0.04 eV/Å or for 80 steps. A band that passes a resting place is split there. A top image that hasn't settled is then moved on its own, by BFGS. A hop is given up if its ends relax to other places, if over 0.12 eV/Å is left on its top image, or if an atom jumps over 2.2 Å between images. In a larger cell BFGS relaxes each form and saddle to 0.01 eV/Å or for 110 steps, with a saddle kept from moving along its band. Any band still running 120 minutes into the search is stopped, and so is any relaxation at 180 minutes.", "Fixed settings of DFT's correction of a hop: it takes up to 10 quasi-Newton steps, which start from the potential's force constants and move no atom over 0.2 Å. They end once the next is predicted to change the energy by under 0.02 eV, or 0.06 after the last that is allowed, and that change is added. A saddle whose first forces reach 0.15 eV/Å (rms) is also tested by a step off it, if any step is left. HSE06 takes its own such steps after the semilocal functional's, from that one's geometry and force constants wherever it has settled the cell.", "The remaining notes are on the crystal's structure and ground state.", "The gap in r²SCAN is typically 20 to 30% too narrow, by our tests."], "structure": {"cell": {"a": 5.447, "b": 6.425, "c": 5.187}, "sites": [["Zn", "4a", 0.0837, 0.1245, 0], ["Ge", "4a", 0.0766, 0.6254, 0.0009], ["N", "4a", 0.0661, 0.61, 0.3596], ["N", "4a", 0.0979, 0.1403, 0.393]], "relaxed_in": "r²SCAN", "starting_structure": "a measured one from the Crystallography Open Database"}, "values": {"barrier_eV": 0.24, "path_crosses_the_crystal": "along ⟨011⟩, or along a like direction in a separate row", "hops_calculated_in_DFT": [{"between": "form A and form A", "atoms_move_by_Å": [2.35, 2.3], "saddle_above_the_lowest_form_eV": 0.24}], "neighbours_of_the_ion_that_moves_farthest": {"at_the_limiting_saddle": "3 N at 1.84 to 2.07 Å, 1 more N at 2.52 Å and 2 Ge at 2.54 to 2.76 Å", "nearest_other_atom_there": "Zn at 2.27 Å", "nearest_N_there_had_they_not_moved": "1.63 to 2.08 Å", "nearest_N_when_it_is_on_its_lattice_site": "4 at 2.04 Å"}, "size_correction_in_the_barrier_eV": 0.0, "by_the_learned_potential_alone": {"barrier_eV": 0.18, "energies_along_the_limiting_hop_without_size_correction_eV": [0.0, 0.05, 0.11, 0.15, 0.14, 0.18, 0.12, 0.09, 0.01], "limiting_hop_bows_by_Å": 0.5}}, "ground_state": {"method": "r²SCAN", "program": "dft", "energy_above_hull_meV_per_atom": 0, "magnetic_order": "none"}, "notes_on_the_results": {"notes": ["The supercell has 64 atoms and repeats every 9.9 Å, with the crystal's lattice held. The interstitial is made by adding Zn²⁺, against a uniform background charge, so no polaron goes with it. The lattice is r²SCAN's, and HSE06's own could give another barrier. PET-MAD was tried first, but didn't reach the saddle of a hop that might decide the barrier. The potential has no notion of charge, so its own energies may be those of another charge.", "The potential's own values, the hops' lengths and the size corrections come from structures that the learned potential PET-OMat relaxed and DFT didn't. The potential was trained on PBE, and has no notion of charge.", "As the potential relaxes it, without DFT, the interstitial can rest in several forms. Form A is at (0.33, 0.38, 0.18), with 4 N at 1.95 to 2.27 Å, 1 more N at 2.40 Å and 3 Ge at 2.47 to 2.84 Å. Form B, which is 0.17 eV higher, is a pair of Zn atoms 2.30 Å apart, in place of one on a site of Zn.", "For comparison, r²SCAN by the DFT code puts the limiting saddle 0.16 eV above the same form of the interstitial, with the same correction for the cell's size, where HSE06 has 0.24.", "On the interstitial as r²SCAN had relaxed it, HSE06 found forces of 0.12 eV/Å (rms), and took 1 step, which moved atoms by up to 0.04 Å. On the saddle as r²SCAN had relaxed it, HSE06 found forces of 0.12 eV/Å (rms), and took 1 step, which moved atoms by up to 0.13 Å.", "HSE06's barrier was sought only for the easiest path. In the semilocal functional, the easiest path takes 0.16 eV, and joining hops into one network in all three directions takes 0.28 eV, by a calculation that rests partly on structures which only the potential PET-MAD relaxed."]}, "run_times": {"this_property": ["HSE06 single point, 5 runs: from 23 s (16 atoms, 36 k-points) to 1.7 min (65 atoms, 1 k-point, charged cell) on 16 vCPUs, summing to 6.3 min.", "r²SCAN single point, 5 runs: from 8 s (16 atoms, 36 k-points) to 32 s (65 atoms, 1 k-point, charged cell) on 4 vCPUs (AMD EPYC), summing to 2.1 min.", "The learned potential PET-MAD, relaxations and nudged elastic bands for an interstitial's hops (65 atoms, at least 14 paths, minima and saddles relaxed again with 257 atoms): 25 min on 16 vCPUs (AMD EPYC).", "The learned potential PET-OMat, relaxations and nudged elastic bands for an interstitial's hops (65 atoms, at least 14 paths, minima and saddles relaxed again with 257 atoms): 19 min on 16 vCPUs (AMD EPYC).", "The learned potential PET-OMat, finite-difference Hessian to precondition DFT's steps, 2 runs (65 atoms): 30 to 31 s each on 4 vCPUs (Intel Xeon).", "Together these used 14 vCPU-hours."]}}